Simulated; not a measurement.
{"formula": "RbNa4Br5", "space_group": "C2/m", "property": "orbital make-up of the electronic states", "method": {"name": "r²SCAN+rVV10, with Löwdin's projections of the states", "program": "our DFT code", "known_error": "In our tests on 61 crystals, our DFT code and VASP agreed within 0.05 eV on a centre and 1 point on a share nine times in ten, but another choice of orbitals often changes a share by 10 to 60% of itself, and typically moves a centre by 0.1 eV, or by 0.3 for an early metal's d and 0.7 for a metal's p."}, "notes": ["Our DFT code projects the states on free atoms' orbitals, made orthogonal by Löwdin's method, and our own script averages over energy, so counts and shares are approximate.", "A shell's centre is the mean energy of the middle 80% of its filled states, over all its element's atoms, and its marks are the means around their 10% and 90% points. Its count includes its share of the bonds, so a formally empty shell has one too.", "Energies are from the valence-band top, and states are counted down to −17 eV. A shell may have gaps between its marks, so its centre is a mean and needn't be a level. Weight in a distant band can pull a mark far out, and the centre too.", "The shares of the highest filled and the lowest empty state are means over any states that are degenerate with them. Those within 0.3 eV can differ, since a flatter band nearby can outweigh that state.", "These states are calculated without spin–orbit coupling, which would split Br 4p and Rb 4p.", "The remaining notes are on the crystal's structure and ground state.", "The gap of a halide in r²SCAN+rVV10 is typically 25 to 35% too narrow, by our tests."], "caution": "Some of these results are doubtful; see the notes after them.", "values": {"filled_shells": {"Rb 4p": {"electrons_per_atom": 6.0, "centre_eV": -8.76, "lower_mark_eV": -8.9, "upper_mark_eV": -8.7}, "Br 4p": {"electrons_per_atom": 5.7, "centre_eV": -0.78, "lower_mark_eV": -1.6, "upper_mark_eV": -0.2}}, "shares_within_0.3_eV_of_the_valence_band_top_percent": {"Br 4p": 99, "the rest": 1}, "shares_within_0.3_eV_of_the_conduction_band_bottom_percent": {"Br 4p": 2, "the rest": 98}, "shares_of_the_highest_filled_state_percent": {"Br 4p": 99, "the rest": 1}, "shares_of_the_lowest_empty_state_percent": {"the rest": 100}}, "structure": {"cell": {"a": 14.291, "b": 4.273, "c": 10.713, "beta": 119.5}, "sites": [["Rb", "2a", 0, 0, 0], ["Na", "4i", 0.2007, 0, 0.7861], ["Na", "4i", 0.4052, 0, 0.5987], ["Br", "2c", 0, 0, 0.5], ["Br", "4i", 0.2076, 0, 0.3204], ["Br", "4i", 0.3869, 0, 0.1187]], "relaxed_in": "r²SCAN+rVV10", "starting_structure": "a calculated one from the Alexandria database"}, "ground_state": {"method": "r²SCAN+rVV10", "program": "our DFT code", "energy_above_hull_meV_per_atom": 29, "magnetic_order": "none"}, "notes_on_the_results": {"notes": ["The highest energy at which Rb 4p holds most of the states is −8.63 eV, and the next band begins 6.65 eV above that.", "The rest of the states lies in shells that aren't named, such as most elements' outer s, or in no orbital, as between the atoms. At the conduction-band bottom it is so large that the named shells are a poor description. Most metals' empty p shells aren't projected on, so their neighbours' counts and shares take in part of that weight."]}, "run_times": {"this_property": ["Our DFT code, r²SCAN+rVV10 single point with density of states (10 atoms, 7×7×7 k-mesh, 14×14×14 k-mesh for the density of states): 46 s on 16 vCPUs (AMD EPYC)."]}}